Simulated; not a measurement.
{"formula": "Sc3GaO", "space_group": "P6_3/mmc", "property": "Bader charges", "method": {"name": "r²SCAN, with Bader's analysis of an all-electron density by linearised augmented plane waves (LAPW), on the structure that was relaxed by PAW", "program": "The DFT code, after a first analysis in the DFT code", "known_error": "LAPW is used since a first analysis by PAW showed a very flat density between the atoms. There a small change of the density can create, remove or multiply the electrons outside the atoms, and the DFT code warns that even a small error or strain can change an atom's charge by over 1 e. We give no figure for LAPW's own error, and these values are for one functional, one volume and one k-mesh, and for its default basis. A larger basis can still change or remove a faint maximum."}, "notes": ["A Bader charge is not an oxidation state: in a salt it's usually smaller, and in an alloy it also counts how the atoms share the space.", "Our own script averages the atoms' charges, and gives any maximum of the density on a bond between two like atoms of a non-metal or metalloid to those atoms.", "Electrons between the atoms, as in an electride, count as an atom's unless the density has a maximum there.", "The remaining notes are on the crystal's structure and ground state.", "r²SCAN can give a metal moments that are too large, or that the real one lacks, and can choose the wrong order."], "values": {"mean_charges_e": {"Sc": 1.34, "Ga": -2.42, "O": -1.52}, "mean_basin_volumes_Å3": {"Sc": 12.5, "Ga": 33.8, "O": 11.3}, "electrons_outside_the_atoms_per_formula_unit": 0.07}, "structure": {"cell": {"a": 6.114, "c": 5.132}, "sites": [["Sc", "6h", 0.8315, 0.663, 0.25], ["Ga", "2c", "1/3", "2/3", 0.25], ["O", "2a", 0, 0, 0]], "relaxed_in": "r²SCAN", "starting_structure": "a calculated one from the Alexandria database"}, "ground_state": {"method": "r²SCAN", "program": "dft", "energy_above_hull_meV_per_atom": 28, "magnetic_order": "ferromagnetic"}, "notes_on_the_results": {"notes": ["The density has maxima away from the nuclei, whose 0.07 electrons per formula unit belong to no atom.", "Those maxima are faint: on the way to a nearby nucleus the density falls by at most 0.16%. The charges of a formula unit's atoms add up to the electrons outside the atoms, and so depend on them too.", "No other run in this record confirms LAPW's figures.", "The LAPW run was spin-polarised, and its cell of 10 atoms ended with an absolute magnetisation of 2.96 μB, for the first analysis's 2.94. Its warning lost_moment compares with the moments that it began with.", "The remaining notes are on the crystal's structure and ground state.", "The crystal lies 28 meV per atom above another structure of this formula, one from OQMD in space group Pm-3m."]}, "run_times": {"this_property": ["r²SCAN single point with Bader charges (10 atoms, 640 k-points, spin-polarised): 73 s on 4 vCPUs (AMD EPYC).", "r²SCAN all-electron LAPW single point with Bader charges (10 atoms, 640 k-points, spin-polarised): 15 min on 4 vCPUs (Intel Xeon).", "Together these used 66 vCPU-minutes."]}}